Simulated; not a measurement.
{"step": "Al–O + H₂ → Al–H + H–O", "site": "one of the stack's own Al–O bonds", "place": "1.3 Å into the amorphous Al₂O₃ from interface 1, the Si face, (0001), of 4H-SiC under Al₂O₃", "stack": "Al₂O₃ on 4H-SiC(0001)", "series": ["the reactions of one bond (at Al175–O164, one of the stack's own Al–O bonds) in a stack of Al₂O₃ on 4H-SiC(0001), by the reagent", "the step X–Y + H₂ → X–H + H–Y (X and Y are the bond's own atoms), at the bonds of one interface in a stack of Al₂O₃ on 4H-SiC(0001), at interface 1, the Si face, (0001), of 4H-SiC under Al₂O₃"], "model": "The clean cell has 285 atoms and is 11.1 × 11.1 Å in the plane. It repeats 12 Å of 4H-SiC and 12 Å of amorphous Al₂O₃, with no vacuum. The cell is a periodic stack of 12 Å of 4H-SiC(0001), at its own r²SCAN lattice in the plane, and 12 Å of amorphous Al₂O₃, of about 3.1 g/cm³. The channel's two faces have 13 Si–O, 7 C–Al, 6 C–O, 2 C–H and 2 Si–H bonds. The film has just enough oxygen to close every shell. The learned potentials NEP89 and PET-MAD melted the film and cooled it over about 90 ps, with restraints that kept the faces' chosen bonds, the layers and a small dipole, and kept it from crystallising. It was chosen from several such quenches for a clean gap and a weak field in the channel, in r²SCAN. r²SCAN made and undid 12 defects in it, to let it settle, and relaxed its atoms and its period. A real interface has many local structures, and this is only one model. The disorder of so small a cell leaves a built-in field of about 0.9 V/nm in the film, in HSE06, which shifts its levels with depth.", "method": "Plane-wave PAW DFT in our DFT code, with waves that fade out about a cutoff of 510 eV and end at 561, the one k-point (¼, ¼, ¼) and 0.01 eV of Gaussian smearing. A model of springs sketched routes for this step, with its possible partners and the sides from which they meet. PET-MAD and another learned potential followed those, and proposed 2 routes. The meta-GGA r²SCAN took a single point at each one's top, and relaxed the ends of the lowest 1, with all atoms free in a fixed lattice. It ran a climbing-image nudged elastic band of five inner images on 1 of them. The screened hybrid HSE06 then relaxed that route's ends and band again. The values in the double range-separated hybrid HISS are single points on HSE06's structures. The values in r²SCAN+rVV10 and the GGA RPBE are single points on r²SCAN's structures. The periodic images of each stage's fitted dipole are removed by this study's own model of layered dielectrics. Every functional's start, top and end were solved with a search for lower electronic states. This is one step at one site of one model, and another mechanism can be lower. The energies have no vibrations, tunnelling or temperature.", "known_errors": "Against 10 measured activation energies of H₂'s reaction with dangling bonds and of the H's loss, with zero-point terms, HSE06 was 0.35 eV off on average (16% of their size). That missed our marks, but beat predicting no change between like cases. The others' mean misses were: HISS 0.36 eV (17%), r²SCAN 0.39 eV (18%). At the Si and Ge of a channel, its barriers counted from H₂ in the gas were on average 0.33 eV too low (21%), and its energies to free an H atom 0.48 eV too high (18%). Some of the measured barriers count from H₂ dissolved in the oxide, which could move that first error by 0.1 eV (6%) either way. Those are all in Si, SiGe, SiC or SiO₂, and no other material's, passivant's or step's energy was checked. In 162 cases drawn at random, a wider search from another seed found a top over 0.1 eV lower in r²SCAN for 11, by up to 1.05 eV (65% of its barrier). In 124 cases, VASP's r²SCAN barrier on the same structures differed by 0.01 eV on average (0.9%).", "notes": ["In HSE06 and r²SCAN no part of the molecule ends on the bond's own Al175."], "conventions": "The reaction energy is the end's less the start's. Each is this route's own local minimum, with the reactants or the products side by side, and their lowest form can lie well under it. Atoms keep their numbers in the clean stack, but for added ones and the site's own H, which follow those, and z runs across the layers. Each near atom is given in one periodic image, so a bond may cross the cell's edge. An IAO charge is an atom's charge in our DFT code's intrinsic atomic orbitals.", "bonds_in_HSE06": {"broken": ["O181–Al269", "O184–Al279", "O223–Al273", "H286–H287"], "formed": ["O164–H287", "Al177–H286", "O181–Al200", "O181–Al279", "O184–Al210", "O218–Al228", "O226–Al268"]}, "barrier_eV": {"HSE06": 1.24, "HISS": 1.38, "r²SCAN": 1.23, "r²SCAN+rVV10": 1.21, "RPBE": 1.14}, "reverse_barrier_eV": {"HSE06": 0.43, "HISS": 0.5, "r²SCAN": 0.35, "r²SCAN+rVV10": 0.34, "RPBE": 0.3}, "reaction_energy_eV": {"HSE06": 0.82, "HISS": 0.88, "r²SCAN": 0.88, "r²SCAN+rVV10": 0.86, "RPBE": 0.84}, "eV over the neutral site alone and H₂ in the gas": {"start": {"HSE06": 0.63, "HISS": 0.56, "r²SCAN": 0.59, "r²SCAN+rVV10": 0.48, "RPBE": 1.08}, "top": {"HSE06": 1.87, "HISS": 1.94, "r²SCAN": 1.82, "r²SCAN+rVV10": 1.68, "RPBE": 2.21}, "end": {"HSE06": 1.45, "HISS": 1.44, "r²SCAN": 1.47, "r²SCAN+rVV10": 1.34, "RPBE": 1.92}}, "agreement_of_the_functionals": {"spread_of_the_barrier": "0.24 eV, or 19% of HSE06's barrier", "all_give_the_reaction_energy_one_sign": true}, "paths": {"HSE06": {"distance_along_it_angstrom": [0.0, 0.77, 1.52, 2.31, 3.03, 4.12, 5.29], "uncorrected_energy_eV": [0.0, 0.14, 0.0, 0.31, 1.26, 1.07, 0.84], "lengths_angstrom": {"O164–Al175": [1.97, 1.97, 1.97, 2.0, 2.17, 2.23, 2.26], "O164–H287": [2.56, 2.6, 2.49, 1.87, 1.12, 0.98, 0.98], "Al175–H286": [3.18, 2.9, 3.33, 3.12, 3.11, 3.05, 3.02], "Al177–H286": [2.13, 2.1, 2.1, 2.02, 1.75, 1.6, 1.59], "O181–Al200": [3.02, 3.04, 3.03, 2.98, 2.92, 2.68, 2.02], "O181–Al269": [1.9, 1.9, 1.9, 1.91, 1.89, 2.01, 2.78], "O181–Al279": [2.93, 2.94, 2.94, 2.84, 2.69, 2.12, 1.87], "O184–Al210": [2.47, 2.47, 2.47, 2.42, 2.38, 2.1, 1.98], "O184–Al279": [1.88, 1.87, 1.87, 1.89, 1.94, 2.23, 2.51], "O218–Al228": [2.62, 2.64, 2.62, 2.59, 2.41, 2.07, 2.06], "O223–Al273": [2.2, 2.15, 2.2, 2.18, 2.18, 2.36, 2.72], "O226–Al268": [2.75, 2.75, 2.74, 2.66, 2.63, 2.44, 2.08], "H286–H287": [0.75, 0.74, 0.75, 0.74, 1.19, 1.98, 2.32]}}, "r²SCAN": {"distance_along_it_angstrom": [0.0, 0.77, 1.5, 2.39, 3.09, 3.94, 5.32], "uncorrected_energy_eV": [0.0, 0.14, 0.0, 0.21, 0.47, 1.25, 0.91], "lengths_angstrom": {"O164–Al175": [1.97, 1.97, 1.97, 1.95, 1.97, 2.12, 2.25], "O164–H287": [2.54, 2.6, 2.48, 2.46, 2.06, 1.16, 0.99], "Al175–H286": [3.17, 2.89, 3.31, 3.07, 2.86, 2.93, 2.99], "Al177–H286": [2.12, 2.07, 2.09, 2.02, 1.97, 1.74, 1.59], "O181–Al200": [3.04, 3.06, 3.03, 2.76, 2.64, 2.65, 2.02], "O181–Al269": [1.91, 1.91, 1.91, 2.03, 2.28, 2.2, 2.79], "O181–Al279": [2.94, 2.95, 2.93, 2.37, 2.03, 1.97, 1.87], "O184–Al210": [2.46, 2.47, 2.47, 2.13, 2.01, 1.99, 1.98], "O184–Al279": [1.88, 1.87, 1.88, 2.09, 2.42, 2.48, 2.5], "O218–Al228": [2.61, 2.62, 2.61, 2.56, 2.55, 2.39, 2.08], "O223–Al273": [2.23, 2.18, 2.23, 2.44, 2.43, 2.41, 2.72], "O226–Al268": [2.67, 2.68, 2.67, 2.4, 2.3, 2.24, 2.08], "H286–H287": [0.75, 0.74, 0.75, 0.76, 0.75, 1.15, 2.26]}}}, "hydrogen's_vibrations_in_r²SCAN": {"moving_atoms_with_all_others_held": ["H286", "H287"], "harmonic_modes_per_cm": {"start": [479, 569, 586, 781, 906, 4284], "top": ["718i", 646, 883, 1260, 1410, 1777], "end": [620, 725, 932, 1054, 1882, 3287], "H₂ in the gas": [4437]}, "zero_point_energy_to_add_eV": {"barrier": {"H": -0.101, "D": -0.071}, "top_over_H₂_in_the_gas": {"H": 0.1, "D": 0.07}, "reverse_barrier": {"H": -0.156, "D": -0.111}, "reaction_energy": {"H": 0.056, "D": 0.039}}}, "rates": {"about": "Estimates as (kT/h) exp(−barrier/kT), with any zero-point term above, and with no entropy or tunnelling. They are for atoms that already lie as at that end, so the supply of a reactant isn't in them. A barrier under 0.15 eV has none, nor has a path with no top between its ends, or an end that is held or that lies over a dip. The isotope ratio is from the harmonic partition functions of the modes above. An error of 0.1 eV is a factor of 18 at 125 °C, and of 6 at 400 °C.", "forward at 125 °C": {"log10_per_second": {"HSE06": -1.5, "HISS": -3.3, "r²SCAN": -1.4, "r²SCAN+rVV10": -1.1, "RPBE": -0.2}, "spread_in_decades": 3.1, "rate_over_that_with_D_for_every_moving_H": 3.2}, "forward at 400 °C": {"log10_per_second": {"HSE06": 4.6, "HISS": 3.6, "r²SCAN": 4.7, "r²SCAN+rVV10": 4.8, "RPBE": 5.4}, "spread_in_decades": 1.8, "rate_over_that_with_D_for_every_moving_H": 2.4}, "reverse at 125 °C": {"log10_per_second": {"HSE06": 9.5, "HISS": 8.6, "r²SCAN": 10.5, "r²SCAN+rVV10": 10.6}, "spread_in_decades": 2.0, "rate_over_that_with_D_for_every_moving_H": 4.1}, "reverse at 400 °C": {"log10_per_second": {"HSE06": 11.1, "HISS": 10.6, "r²SCAN": 11.7, "r²SCAN+rVV10": 11.8}, "spread_in_decades": 1.2, "rate_over_that_with_D_for_every_moving_H": 2.5}}, "electrons_in_HSE06": {"gap of 4H-SiC, eV": 3.13, "start": {"iao_charges": {"H286": 0.09, "H287": 0.01, "O164": -0.87, "Al175": 1.32}}, "top": {"iao_charges": {"H286": -0.28, "H287": 0.34, "O164": -0.73, "Al175": 1.33}, "localised orbitals over the valence edge of 4H-SiC": [{"eV": -0.97, "spin": "both", "filling": 1.0, "largest_shares": {"H286": 0.19, "O181": 0.08, "O164": 0.03}}]}, "end": {"iao_charges": {"H286": -0.26, "H287": 0.42, "O164": -0.71, "Al175": 1.33}, "localised orbitals over the valence edge of 4H-SiC": [{"eV": -1.12, "spin": "both", "filling": 1.0, "largest_shares": {"H286": 0.33, "O181": 0.09, "O223": 0.08}}]}}, "ends_in_HSE06": {"start": [{"atom": "H286", "bonds_angstrom": {"H287": 0.75}}, {"atom": "H287", "bonds_angstrom": {"H286": 0.75}}, {"atom": "O164", "bonds_angstrom": {"Si149": 1.665, "Al217": 1.903, "Al175": 1.968}, "bond_angles_degrees": [96.3, 120.4, 129.2]}, {"atom": "Al175", "bonds_angstrom": {"O162": 1.764, "O215": 1.859, "O161": 1.891, "O205": 1.909, "O164": 1.968}}], "end": [{"atom": "H286", "bonds_angstrom": {"Al177": 1.588}}, {"atom": "H287", "bonds_angstrom": {"O164": 0.982}}, {"atom": "O164", "bonds_angstrom": {"H287": 0.982, "Si149": 1.753, "Al217": 2.084, "Al175": 2.264}, "bond_angles_degrees": [92.3, 97.3, 110.2, 111.1, 115.6, 125.7]}, {"atom": "Al175", "bonds_angstrom": {"O162": 1.738, "O215": 1.79, "O161": 1.822, "O205": 1.888, "O164": 2.264}}]}, "near_atoms_in_HSE06_angstrom": {"start": {"H287": [0.81, -0.21, 1.02], "O164": [-0.72, 0.83, -0.76], "H286": [0.57, -0.8, 0.63], "Al217": [-0.29, 2.34, 0.32], "Al175": [-2.37, 0.34, 0.19], "O163": [0.04, -2.42, -0.81], "Si149": [-0.6, 0.66, -2.41], "O154": [2.53, -0.17, -0.75], "O223": [1.17, 1.75, 1.43], "O205": [-1.76, 1.8, 1.26], "Al177": [0.81, -1.62, 2.57], "O161": [-2.52, -1.32, -0.71], "O181": [-0.7, -2.12, 1.8], "O155": [1.54, 2.61, -0.77], "Al221": [2.72, 1.44, 0.28], "C134": [-1.01, -1.07, -3.04], "C124": [1.12, 1.1, -3.02], "O215": [-2.75, -0.31, 1.88], "O189": [1.94, -2.6, 1.59], "Al274": [3.23, -1.69, 0.59], "O218": [1.62, -0.21, 3.26], "Al233": [1.04, 1.53, 3.27], "O199": [3.54, -0.02, 1.36], "O162": [-3.55, 1.24, -0.77], "Al265": [-2.29, 1.28, 2.87], "C135": [-1.89, 1.87, -3.05], "Al269": [-2.51, -2.02, 2.37], "O272": [-0.73, 1.37, 3.79], "Al273": [1.72, 3.88, 1.52], "Al200": [1.36, -4.34, 1.71], "Al279": [-0.43, -3.52, 4.36], "Al228": [2.5, -1.91, 5.04], "O226": [2.65, -5.48, 1.53], "Al268": [4.66, -4.19, 0.18], "Al210": [0.46, 4.94, 4.22], "O184": [0.17, -4.46, 5.87]}, "top, those over 0.1 Å from the start": {"H287": [0.0, 0.0, 0.0], "O164": [-0.57, 0.67, -0.69], "H286": [0.45, -0.41, 1.03], "Al175": [-2.48, 0.3, 0.25], "Al177": [0.75, -1.47, 2.38], "O181": [-0.77, -2.28, 1.87], "Al279": [-0.44, -3.47, 4.26], "Al228": [2.42, -1.82, 4.94]}, "end, those over 0.1 Å from the start": {"H287": [-0.15, -0.21, -0.44], "O164": [-0.58, 0.61, -0.77], "H286": [-0.16, -0.4, 1.88], "Al217": [-0.11, 2.25, 0.43], "Al175": [-2.59, 0.33, 0.23], "O163": [-0.12, -2.35, -0.73], "Si149": [-0.61, 0.6, -2.53], "O223": [1.23, 1.53, 1.46], "O205": [-1.69, 1.68, 1.2], "Al177": [0.78, -1.49, 2.55], "O161": [-2.64, -1.22, -0.73], "O181": [-0.33, -2.89, 2.03], "O155": [1.49, 2.51, -0.76], "O215": [-2.98, -0.32, 1.86], "O189": [1.99, -2.38, 1.55], "O218": [1.86, -0.29, 3.53], "Al233": [1.13, 1.43, 3.29], "O199": [3.64, 0.04, 1.37], "Al269": [-2.93, -2.0, 2.42], "Al273": [1.82, 4.19, 1.61], "Al200": [1.24, -4.1, 1.64], "Al279": [-0.49, -3.46, 3.8], "Al228": [2.39, -1.73, 4.91], "O226": [2.73, -5.16, 1.34], "Al268": [4.35, -4.33, 0.33], "Al210": [0.54, 5.04, 4.38], "O184": [0.36, -4.76, 5.76]}}, "run_times": ["r²SCAN relaxation in our DFT code (285 atoms): 49 s on 16 vCPUs (AMD EPYC).", "r²SCAN single point with a search for lower states in our DFT code, 4 runs (285 to 287 atoms): 80 to 343 s each on 16 vCPUs (AMD EPYC, Intel Xeon).", "sketches of the reaction's routes from a model of springs: 3 s on 2 vCPUs (Intel Xeon).", "searches for saddles and their ends with a learned potential, and not DFT (287 atoms): 12 s on one shared H100.", "r²SCAN single point in our DFT code, 2 runs (287 atoms): 65 to 105 s each on 16 vCPUs (Intel Xeon).", "r²SCAN relaxation of a reaction's end in our DFT code, 2 runs (287 atoms): 156 to 218 s each on 16 vCPUs (AMD EPYC, Intel Xeon).", "search of the reaction's routes with the learned potential PET-MAD (287 atoms): 1,128 s on 16 vCPUs (Intel Xeon).", "r²SCAN elastic band in our DFT code (287 atoms): 1,735 s on 16 vCPUs (Intel Xeon).", "HSE06 relaxation in our DFT code (285 atoms): 221 s on 16 vCPUs (AMD EPYC).", "HSE06 single point with a search for lower states in our DFT code (285 atoms): 33 s on one H200.", "HSE06 relaxation of a reaction's end in our DFT code (287 atoms): 374 s on 16 vCPUs (Intel Xeon).", "HSE06 relaxation of a reaction's end in our DFT code (287 atoms): 14 s on one H100.", "HSE06 elastic band in our DFT code (287 atoms): 2,856 s on 32 vCPUs (Intel Xeon).", "HSE06 single point with a search for lower states in our DFT code, 3 runs (287 atoms): 37 to 38 s each on one H100.", "HISS single point with a search for lower states in our DFT code, 3 runs (287 atoms): 48 to 78 s each on one H100.", "HISS single point with a search for lower states in our DFT code (285 atoms): 75 s on one H200.", "RPBE single point with a search for lower states in our DFT code, 4 runs (285 to 287 atoms): 59 to 204 s each on 16 vCPUs (AMD EPYC, Intel Xeon).", "r²SCAN+rVV10 single point with a search for lower states in our DFT code, 4 runs (285 to 287 atoms): 78 to 213 s each on 16 vCPUs (AMD EPYC, Intel Xeon).", "r²SCAN displacements of hydrogen in our DFT code, 3 runs (287 atoms): 231 to 1,000 s each on 16 vCPUs (AMD EPYC, Intel Xeon)."]}